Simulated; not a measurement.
{"formula": "Cu2SnTe2", "space_group": "C2/c", "property": "spin–orbit splittings at the band edges", "method": {"name": "r²SCAN with spin–orbit coupling", "program": "dft", "known_error": "In our tests on 11 semiconductors with no atom heavier than tellurium, r²SCAN's split-off energies were typically 5% under the measured ones (in Carrier and Wei, arXiv:cond-mat/0403409), while its gaps are usually too narrow, and its spin splittings have had only one test against measurement (Sakano et al., arXiv:1205.3005)."}, "notes": ["The bands, and so the gap, were made self-consistent with spin–orbit coupling, with no atom moved.", "The crystal has an inversion, which with time reversal keeps every level twofold, so no band's spins are split.", "Coordinates of k are in the reciprocal axes of the conventional cell.", "The remaining notes are on the crystal's structure and ground state.", "r²SCAN+rVV10 puts Cu's and Ag's filled d levels too high, so such a compound's gap is typically 0.6 to 1.1 eV too narrow, and can close."], "structure": {"cell": {"a": 8.28, "b": 13.012, "c": 6.256, "beta": 129.57}, "sites": [["Cu", "8f", 0.1658, 0.0321, 0.0598], ["Sn", "4e", 0, 0.393, 0.25], ["Te", "4e", 0, 0.13, 0.25], ["Te", "4e", 0, 0.6313, 0.25]], "relaxed_in": "r²SCAN+rVV10", "starting_structure": "a calculated one from the Alexandria database"}, "values": {"r²SCAN_gap_without_the_coupling_eV": 0.24, "r²SCAN_gap_with_the_coupling_eV": 0.24, "valence_top_at": "near k = (0.15, 0, −0.57)", "conduction_bottom_at": "near k = (0.18, 0, 0.32)", "valence_spin_splitting_meV": 0, "valence_spin_splitting_coefficient_α_eV_Å": 0, "conduction_spin_splitting_meV": 0, "conduction_spin_splitting_coefficient_α_eV_Å": 0}, "ground_state": {"method": "r²SCAN+rVV10", "program": "dft", "energy_above_hull_meV_per_atom": 116, "magnetic_order": "none"}, "notes_on_the_results": {"notes": ["Without the coupling, neither edge is a threefold level that lies clear of the other bands, so no split-off energy is given."]}, "run_times": {"this_property": ["r²SCAN single point, 2 runs (10 atoms): 9 s (36 k-points) and 27 s (175 k-points) on 4 vCPUs (AMD EPYC).", "r²SCAN single point with band energies (10 atoms, 90 k-points, bands at 159 k-points): 21 s on 16 vCPUs (AMD EPYC).", "r²SCAN single point with band energies, 3 runs (10 atoms, 90 k-points): from 20 s (bands at 15 k-points) to 30 s (bands at 54 k-points) on 4 vCPUs (AMD EPYC), summing to 72 s.", "r²SCAN+SOC single point with band energies (10 atoms, 60 k-points, with a search for the band edges over many further k-points): 20 s on 16 vCPUs (AMD EPYC).", "Together these used 18 vCPU-minutes."]}}